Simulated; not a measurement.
{"formula": "RbPt2S3", "space_group": "R-3m", "property": "Seebeck coefficient against doping and temperature", "of": {"carriers": "holes"}, "method": {"name": "Boltzmann equation at a constant relaxation time, on HSE06's bands with spin–orbit coupling, as our own script fitted them to its levels and r²SCAN's", "program": "The DFT code and BoltzTraP2 26.3.1", "known_error": "In our only tests with gaps over 1 eV in r²SCAN, on three oxides and TiCoSb, whose gaps reach 2.2 eV, it fell short of all 14 measured coefficients, typically by a third."}, "notes": ["BoltzTraP2 interpolated the bands from 118 k-points that symmetry leaves distinct, and misses further points near the edges by about 2 meV.", "Each mass is that of one parabolic band with as many holes and the same conductivity or Seebeck coefficient.", "The values without an axis are for grains of all orientations side by side.", "While one sign of carrier conducts, the coefficient depends on how the relaxation time changes with energy, and not on its length. The second set of values has scattering in proportion to the density of states, which in doped crystals missed measurements by more, nearly always falling short, and sometimes had the wrong sign.", "Doping only moves the Fermi level in the static crystal's bands, which is crude at 10²¹ per cm³. Phonon drag and polarons are left out, and whether the crystal can be so doped or so heated isn't calculated.", "The remaining notes are on the crystal's structure and ground state.", "The gap in r²SCAN is typically 20 to 30% too narrow, by our tests.", "With spin–orbit coupling a gap in r²SCAN is usually too narrow, so it needn't be nearer the real one than the gap without."], "caution": "Some of these results are doubtful; see the notes after them.", "structure": {"cell": {"a": 7.096, "c": 20.192}, "sites": [["Rb", "6c", 0, 0, 0.194], ["Pt", "3a", 0, 0, 0], ["Pt", "9e", 0.5, 0, 0], ["S", "18h", 0.1628, 0.8372, 0.6086]], "relaxed_in": "r²SCAN", "starting_structure": "a calculated one from the Materials Cloud three-dimensional crystals database, as copied in the data set Massive Atomic Diversity"}, "values": {"net_doping_per_cm3": [1e+18, 1e+19, 1e+20, 1e+21], "seebeck_coefficient_microvolt_per_K": {"300 K": [694, 495, 298, 104], "600 K": [751, 553, 355, 158], "900 K": [793, 595, 397, 201]}, "seebeck_coefficient_with_scattering_by_density_of_states_microvolt_per_K": {"300 K": [649, 451, 258, 83], "600 K": [730, 532, 334, 144], "900 K": [788, 589, 392, 202]}, "seebeck_coefficient_by_axis_microvolt_per_K": {"a": {"300 K": [700, 502, 304, 109], "600 K": [760, 561, 363, 167], "900 K": [804, 605, 407, 213]}, "c": {"300 K": [676, 478, 281, 85], "600 K": [723, 524, 326, 122], "900 K": [748, 550, 351, 147]}}, "conductivity_over_relaxation_time_1e18_per_ohm_m_s": {"300 K": [0.012, 0.12, 1.2, 10], "600 K": [0.0083, 0.082, 0.81, 7.0], "900 K": [0.0061, 0.061, 0.6, 5.4]}, "conductivity_over_relaxation_time_by_axis_1e18_per_ohm_m_s": {"a": {"300 K": [0.013, 0.13, 1.3, 12], "600 K": [0.0096, 0.096, 0.94, 8.4], "900 K": [0.0073, 0.073, 0.73, 6.6]}, "c": {"300 K": [0.0096, 0.096, 0.93, 7.2], "600 K": [0.0056, 0.056, 0.55, 4.4], "900 K": [0.0035, 0.035, 0.34, 2.8]}}, "fermi_level_below_the_valence_band_top_eV": {"300 K": [-0.15, -0.09, -0.03, 0.06], "600 K": [-0.35, -0.23, -0.11, 0.02], "900 K": [-0.58, -0.4, -0.22, -0.03]}, "conductivity_mass_in_electron_masses": {"300 K": [2.4, 2.4, 2.4, 2.8], "600 K": [3.4, 3.4, 3.5, 4.0], "900 K": [4.7, 4.7, 4.7, 5.2]}, "seebeck_mass_in_electron_masses": {"300 K": [4.7, 4.7, 4.6, 3.8], "600 K": [3.7, 3.7, 3.6, 3.3], "900 K": [3.4, 3.4, 3.4, 3.2]}, "highest_power_factor_over_relaxation_time_1e10_W_per_m_K2_s": {"300 K": 15, "600 K": 18, "900 K": 22}, "doping_at_that_power_factor_per_cm3": {"300 K": 4e+20, "600 K": 7e+20, "900 K": 1e+21}, "seebeck_coefficient_at_that_power_factor_microvolt_per_K": {"300 K": 178, "600 K": 190, "900 K": 201}, "gap_of_these_bands_eV": 2.07}, "ground_state": {"method": "r²SCAN", "program": "dft", "energy_above_hull_meV_per_atom": 0, "magnetic_order": "none"}, "notes_on_the_results": {"notes": ["The bands are r²SCAN's, corrected by a fit to HSE06's own levels at 34 k-points. Near the edges the fit misses a point that is left out of it by about 6 meV, on average.", "The bands have a gap of 2.07 eV, against a gap of 1.35 eV in r²SCAN with spin–orbit coupling.", "Within 0.3 eV of their top, the valence bands have maxima at the zone-boundary point k = (0, 0.5, 1) (3 valleys), at Γ (one valley, 0.18 eV lower) and at a point near k = (0.3, 0.4, 0.5) (2 valleys, 0.18 eV lower). Here k is in the reciprocal axes of the conventional cell. Valleys with a barrier of under 15 meV between them count as one.", "The highest power factor is sought among the dopings of 10¹⁷ to 10²¹ per cm³ that give the coefficient the carriers' own sign, and leave the Fermi level within 0.5 eV of the gap. At 900 K it is still rising at one of those limits."]}, "run_times": {"this_property": ["r²SCAN+SOC single point with band energies, 5 runs (12 atoms, 50 k-points): from 9 s (bands at 4 k-points) to 32 s (bands at 82 k-points) on 16 vCPUs (AMD EPYC), summing to 88 s.", "Gaussian-process model of a hybrid's correction to the bands, 3 runs: 1 to 2 s each on 4 vCPUs (AMD EPYC), summing to 5 s.", "HSE06+SOC single point with band energies, 2 runs (12 atoms, 16 k-points, light settings): 1.9 min (bands at 12 k-points) and 2.7 min (bands at 18 k-points) on 16 vCPUs (AMD EPYC).", "BoltzTraP2, band interpolation and Boltzmann transport (12 atoms, 13 bands, 118 irreducible k-points): 6 s on 4 vCPUs (AMD EPYC).", "BoltzTraP2, band interpolation and search for valleys (12 atoms, 13 bands, 118 irreducible k-points): 3 s on 4 vCPUs (AMD EPYC).", "Together these used 98 vCPU-minutes."]}}